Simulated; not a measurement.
{"formula": "Sc5Sn3", "space_group": "P6_3/mcm", "property": "orbital make-up of the electronic states", "method": {"name": "r²SCAN, with Löwdin's projections of the states", "program": "our DFT code", "known_error": "In our tests on 61 crystals, our DFT code and VASP agreed within 0.05 eV on a centre and 1 point on a share nine times in ten, but another choice of orbitals often changes a share by 10 to 60% of itself, and typically moves a centre by 0.1 eV, or by 0.3 for an early metal's d and 0.7 for a metal's p."}, "notes": ["Our DFT code projects the states on free atoms' orbitals, made orthogonal by Löwdin's method, and our own script averages over energy, so counts and shares are approximate.", "A shell's centre is the mean energy of the middle 80% of its filled states, over all its element's atoms, and its marks are the means around their 10% and 90% points. Its count includes its share of the bonds, so a formally empty shell has one too.", "Energies are from the Fermi level, and states are counted down to −17 eV. A shell may have gaps between its marks, so its centre is a mean and needn't be a level. Weight in a distant band can pull a mark far out, and the centre too.", "Densities of states are of both spins, and are converged to about 5%, except beside narrow peaks and in dips. Those at the Fermi level are averaged over about 0.1 eV, so beside a steep edge they take in its tail.", "The rest of the states lies in shells that aren't named, such as most elements' outer s, or in no orbital, as between the atoms. Most metals' empty p shells aren't projected on, so their neighbours' counts and shares take in part of that weight.", "The d shell of Sc is wide enough to take in part of the neighbours' states, so its weight in the filled states and at the Fermi level can be too high.", "These states are calculated without spin–orbit coupling, which would split Sn 5p."], "values": {"filled_shells": {"Sc 3d": {"electrons_per_atom": 1.8, "centre_eV": -1.47, "lower_mark_eV": -4.8, "upper_mark_eV": -0.2}, "Sn 5s": {"electrons_per_atom": 1.4, "centre_eV": -7.73, "lower_mark_eV": -8.8, "upper_mark_eV": -5.2}, "Sn 5p": {"electrons_per_atom": 3.4, "centre_eV": -2.42, "lower_mark_eV": -4.3, "upper_mark_eV": -1.0}}, "states_at_the_fermi_level_per_eV_per_atom": 0.62, "mean_states_per_eV_per_atom_in_ranges_from_the_fermi_level": {"−1.5 to 0 eV": 0.69, "−0.3 to 0 eV": 0.53, "0 to 0.3 eV": 0.69, "0 to 1.5 eV": 0.94}, "shares_at_the_fermi_level_percent": {"Sc 3d": 88, "Sn 5p": 4, "the rest": 7}, "states_at_the_fermi_level_per_eV_per_atom_of_its_element": {"Sc 3d": 0.88, "Sn 5s": 0.006, "Sn 5p": 0.069}}, "structure": {"cell": {"a": 8.424, "c": 6.094}, "sites": [["Sc", "4d", "1/3", "2/3", 0], ["Sc", "6g", 0.2372, 0, 0.25], ["Sn", "6g", 0.606, 0, 0.25]], "relaxed_in": "r²SCAN", "starting_structure": "a measured one from the Crystallography Open Database"}, "ground_state": {"method": "r²SCAN", "program": "our DFT code", "energy_above_hull_meV_per_atom": 0, "magnetic_order": "none"}, "notes_on_the_results": {"notes": ["Within 1.5 eV of the Fermi level the density of states, per eV and atom and averaged over about 0.1 eV, is highest (1.35) at +0.95 eV. Within 1.5 eV of the Fermi level it is lowest (0.41) at −0.60 eV."]}, "run_times": {"this_property": ["Our DFT code, r²SCAN single point with density of states (16 atoms, 150 k-points, 891-point k-mesh for the density of states): 27 s on 16 vCPUs (AMD EPYC)."]}}